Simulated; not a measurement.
{"formula": "Zr4PdPt", "space_group": "P4/mcc", "property": "relaxed structure and formation energy", "method": {"name": "r²SCAN", "program": "dft", "known_error": "On alloys and other crystals with few anions or none in our tests, it missed measured formation enthalpies by 0.05 eV per atom and volumes by 1.5% on average. Its competing phases and elements may have used any of our builds. Put on one zero, their energies agreed within 0.13 meV per atom in nine of ten, but about one magnetic run in fifty ended in another state."}, "notes": ["A learned potential took the relaxation's first steps, and DFT finished it. No distortion of lower symmetry was looked for, except any that an order of spins or orbitals brings, so the crystal may be unstable against one.", "The values with spin–orbit coupling rest on a further run, with no atom moved. All the others leave it out.", "The hull is built from a list of measured and predicted phases of these elements, in the same method. Most of those were relaxed by a learned potential and then loosely by DFT, which in a few left the potential's cell as it was.", "In our tests the cohesive energies of 22 transition metals missed by 0.4 eV per atom on average, and a compound carries its elements' errors in proportion.", "The states at the Fermi level are averaged over about 0.1 eV.", "The formation energy is relative to ω-Zr (lower in r²SCAN than its usual form), fcc Pd (ferromagnetic in r²SCAN, unlike the real metal; the moments lower that metal by about 10 meV per Pd atom) and fcc Pt.", "Our list of phases has no other structure of this formula, so none was compared."], "values": {"formation_energy_eV_per_atom": -0.651, "energy_above_hull_meV_per_atom": 7, "cohesive_energy_eV_per_atom": 6.07, "band_gap_eV": 0.0, "states_at_fermi_level_per_eV_per_atom": 1.03, "unenhanced_sommerfeld_coefficient_mJ_per_K2_per_mol_of_atoms": 2.43, "density_g_per_cm3": 9.11, "volume_Å3_per_atom": 20.24, "magnetic_order": "none", "formation_energy_with_spin_orbit_eV_per_atom": -0.652, "band_gap_with_spin_orbit_eV": 0.0, "states_at_fermi_level_with_spin_orbit_per_eV_per_atom": 1.05, "dimensions_of_bonding": 3, "is_polar": false, "nearest_neighbours_Å": {"Pd–Pd": 2.72, "Pt–Pt": 2.72, "Zr–Pt": 2.85}, "neighbours": {"Zr": "2 Pt at 2.85 Å, 2 Pd at 2.87 Å and 11 Zr at 3.00 to 3.57 Å", "Pd": "2 Pd at 2.72 Å and 8 Zr at 2.87 Å", "Pt": "2 Pt at 2.72 Å and 8 Zr at 2.85 Å"}, "lowest_mixture_of_other_formulas": [{"formula": "Zr2Pd", "space_group": "I4/mmm", "share_of_atoms": 0.5, "formation_energy_eV_per_atom": -0.49, "structure_is_from": "the Materials Project"}, {"formula": "Zr2Pt", "space_group": "I4/mcm", "share_of_atoms": 0.5, "formation_energy_eV_per_atom": -0.825, "structure_is_by_analogy": true}], "energy_above_that_mixture_meV_per_atom": 7}, "structure": {"cell": {"a": 6.676, "c": 5.45}, "sites": [["Zr", "8m", 0.1602, 0.3426, 0], ["Pd", "2a", 0, 0, 0.25], ["Pt", "2c", 0.5, 0.5, 0.25]], "relaxed_in": "r²SCAN", "before_relaxation": {"source": "a calculated one from the Alexandria database", "space_group": "P4/mcc", "cell": {"a": 6.713, "c": 5.45}, "sites": [["Zr", "8m", 0.1597, 0.3427, 0], ["Pd", "2a", 0, 0, 0.25], ["Pt", "2c", 0.5, 0.5, 0.25]]}}, "notes_on_the_results": {"notes": ["The relaxed crystal is itself among the listed phases, one from Alexandria.", "No lower state came from starting with parallel or opposed spins."]}, "run_times": {"relaxation_and_ground_state": ["The learned potential PET-MAD, first guess at the structure, which DFT may not use (12 atoms): 10 s on 4 vCPUs (Intel Xeon).", "r²SCAN single point, 15 runs (12 atoms): from 9 s (128 k-points, light settings) to 36 s (128 k-points, spin-polarised, light settings) on 4 vCPUs (AMD EPYC), summing to 4.7 min.", "r²SCAN single point, 3 runs (spin-polarised, light settings): from 17 s (12 atoms, 128 k-points) to 50 s (24 atoms, 64 k-points) on 16 vCPUs, summing to 1.9 min.", "r²SCAN relaxation (12 atoms, 160 k-points, 5 steps): 7 s on 16 vCPUs (AMD EPYC).", "r²SCAN single point with band energies (12 atoms, 180 k-points, bands at 106 k-points): 10 s on 16 vCPUs (AMD EPYC).", "r²SCAN single point with density of states (12 atoms, 108 k-points, 864-point k-mesh for the density of states): 10 s on 16 vCPUs (Intel Xeon).", "r²SCAN+SOC single point with density of states (12 atoms, 108 k-points, 864-point k-mesh for the density of states): 41 s on 16 vCPUs (Intel Xeon).", "Together these used 68 vCPU-minutes."]}}